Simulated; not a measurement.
{"formula": "MoO3", "space_group": "Pnma", "property": "point defect", "of": {"defect": "C on O's site", "site": ["O", "4c", 0.0889, 0.25, 0.5206]}, "method": {"name": "HSE06 supercell at one k-point, with the atoms relaxed from where r²SCAN+rVV10 left them after a search in PBEsol, and corrected for its size, with r²SCAN+rVV10's changes of energy in a larger supercell of 256 atoms", "program": "VASP 6.6.1, with our DFT code for the band gap and the permittivities, and pydefect 0.10.1 for the correction", "known_error": "Only two deep acceptors' levels were checked, which were 0.06 and 0.13 eV deeper than measured; those tests had no larger supercell and no relaxation in the hybrid."}, "notes": ["An element's sites are numbered in the order in which the structure lists them.", "The remaining notes are on the crystal's structure and ground state.", "A real form can lie above another if it is made at high pressure or temperature. DFT can also misrank two forms, as r²SCAN puts rutile above anatase, and hcp Co above bcc.", "The gap in r²SCAN+rVV10 is typically 20 to 30% too narrow, by our tests."], "caution": "Some of these results are doubtful; see the notes after them.", "values": {"stable_charges": null, "transition_levels": null}, "structure": {"cell": {"a": 13.767, "b": 3.677, "c": 3.906}, "sites": [["Mo", "4c", 0.105, 0.25, 0.0779], ["O", "4c", 0.0889, 0.25, 0.5206], ["O", "4c", 0.2256, 0.25, 0.0345], ["O", "4c", 0.4338, 0.25, 0.4999]], "relaxed_in": "r²SCAN+rVV10", "starting_structure": "a measured one from the Crystallography Open Database"}, "ground_state": {"method": "r²SCAN+rVV10", "program": "our DFT code", "energy_above_hull_meV_per_atom": 24, "magnetic_order": "none"}, "notes_on_the_results": {"notes": ["Charges from +4 to −2 were calculated, in a supercell of 128 atoms whose images lie 10.7 Å apart. There, at one mean-value k-point, away from Γ, VASP relaxed 135 defect structures with PBEsol, and then, with r²SCAN+rVV10, the best at each charge that the defect held. A relaxation stops, often at its first step in the second functional, once it is predicted to gain under 4 meV more in the first or 8 meV in the second, and that gain is counted. One that runs out of steps may have up to 50 meV left. The size correction (after Kumagai and Oba) uses a static permittivity of 7 to 29 by axis. Each of three sites of O had its own search through the charges. The numbers here are for the site O1, on which the defect costs least in PBEsol at a charge of −2.", "VASP then relaxed the perfect cell and seven of the defect's structures in HSE06, on the same lattice but without dispersion forces. The perfect cell's atoms moved by up to 0.06 Å, which gained 0.97 eV, and the defect's structures were given the same moves beforehand. The valence-band top is the perfect cell's highest level, moved by r²SCAN's step from its k-point to the true top. The gap of 3.54 eV is HSE06's by our DFT code on r²SCAN's structure, plus the 0.27 eV by which relaxing widened it at the cell's k-point.", "With r²SCAN+rVV10, VASP also relaxed the states that are stable or nearly so in a larger supercell, of 256 atoms whose images lie 15.6 Å apart, and corrected them likewise. That changed their energies by +0.86 eV at +4, +0.43 eV at +3, +0.33 eV at +2, +0.40 eV at +1, +0.06 eV at −1 and +0.03 eV at −2. HSE06 wasn't run in that cell, and its energies at those charges are given the same changes. A still larger cell might move a level by up to as much again, either way.", "Its levels in HSE06 aren't settled, since not every run finished soundly.", "Counting from the valence-band top, the study from r²SCAN+rVV10's energies, in HSE06's gap of 3.27 eV on r²SCAN's structure, has (+4/+3) at 0.82 eV; (+3/+1) at 2.53 eV; (+1/0) not settled. Not all of that study's levels are settled.", "These further numbers aren't settled. By HSE06's own states, at +3, +2, +1, 0, −1 and −2, (+3/+1) lies 0.75 eV below the conduction-band bottom, and (+1/−1) lies 0.32 eV below the conduction-band bottom.", "The remaining notes are on the crystal's structure and ground state.", "The crystal lies 24 meV per atom above another structure of this formula, in space group P2_1/c."]}, "run_times": {"this_property": ["Our DFT code, r²SCAN single point, 2 runs (16 atoms): 12 s (50 k-points) and 14 s (196 k-points) on 4 vCPUs (Intel Xeon).", "Our DFT code, r²SCAN single point with band energies, 3 runs (16 atoms): from 7 s (50 k-points, bands at 8 k-points) to 12 s (120 k-points, bands at 4 k-points) on 4 vCPUs, summing to 29 s.", "Our DFT code, HSE06 single point with band energies (16 atoms, 50 k-points, bands at 5 k-points): 41 s on 16 vCPUs (AMD EPYC).", "Our DFT code, r²SCAN DFPT Γ-point phonons, permittivity and Born charges with their ground state (16 atoms, 50 k-points, further k-points of its own for the field's response): 2.6 min on 4 vCPUs (Intel Xeon Platinum 8488C).", "pydefect, finite-size charge corrections, 136 runs: 2 to 4 s each on 4 vCPUs, summing to 7.0 min.", "Its runs, timed or not, include those on the perfect crystal, and the semilocal search for the defect's structures."]}}